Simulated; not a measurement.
{"capacitor": "A film of wurtzite Al₀.₆₇Sc₀.₃₃N (0001), 8 cation planes thick, at the polar bulk's lattice, between Rh-ended RhAl(001) electrodes", "model": "It's a periodic stack at 0 K, which starts as one domain with abrupt, coherent interfaces, though the search may move their outermost anions. One slab of the electrode joins the film's top to the next image's bottom, which shorts the capacitor. The cell's area is 82.9 Å², each plane has 9 of the film's cations, and the electrodes are strained onto it. The alloy is one ordered arrangement, with the same composition in every layer, and its rarer cations in zigzag chains of neighbours across the film, so its gap can differ from a random alloy's. Unless a change is named, the film starts stoichiometric, in whole bilayers. Polarisation is counted from the flat, layered form's, so it points to the metal-polar face.", "method": "Plane-wave PAW DFT in VASP 6.6.1 at 520 eV, with 3 irreducible k-points, Gaussian smearing of 0.15 eV and no spin. For each face the learned potential PET-MAD proposed structures, from a basin-hopping search of the registry and the outermost atoms' places, at one orientation of the electrode. Where it found several low ones, they were ranked by three DFT steps each, in a film of 6 cation planes whose middle was held as in the bulk. The whole stack's atoms and its third cell vector were then relaxed in r²SCAN+rVV10, with PET-MAD proposing the steps. Every other method is a single point on that structure. A barrier is the distance from the Fermi level to the film's band edge, extrapolated to its outermost cations along the straight line of the electrostatic potential at its middle's atoms, whose slope is the field. In a polar (001) fluorite that line is fitted with a tail from each face, which falls to 31% a plane, so its field is the one that the middle would have without the faces' distortions. r²SCAN+rVV10's edges are those of a crystal that repeats the film's middle, on a Γ-centred mesh and without spin–orbit coupling. Each other method's edges are those, moved by its difference from r²SCAN+rVV10 in the bulk. r²SCAN+rVV10, PBEsol, LDA and RPBE, whose gaps are too small, are each self-consistent in the whole stack, as is TASK, whose gap is wider. The values with HSE06's edges keep r²SCAN+rVV10's potential and Fermi level in the stack. The polarisation is the Berry phase of the crystal that repeats the middle, and the displacement field adds the electrons' response to the film's field, by PBEsol's optical permittivity. A layer's offset is null where it lacks a fifth or more of the bulk's anions. A contact is a pair within 1.2 times the sum of its covalent radii, and isn't a bond where anions lie between two metals.", "known_errors": "These ideal interfaces miss our marks against measured ones, which are rough, oxidised and full of defects. Our 52 barriers with HSE06's edges are a mean of 0.6 eV (28%) off, counting three that we couldn't calculate as wholly wrong, and their changes between electrodes 0.47 eV (94%), with 71% of signs right. In GaN the Fermi level always came out too near the valence band, by up to 1.2 eV. In our own tests, HSE06 in the whole stack differed from its edges alone by a mean of 0.15 eV, and by up to 0.7 (25%). An electrode twice as thick moved two stacks' barriers by up to 0.07 eV (3%), and Quantum ESPRESSO matched VASP's PBEsol barriers to a mean of 0.01 eV (under 1%). The barriers' changes on switching also miss our mark. Eight are a mean of 0.7 eV (130%) from measured ones, which is worse than guessing no change. SrRuO₃'s screening length on BaTiO₃ is 2.1 and 3.4 times two measured ones. An electrode twice as thick moved two stacks' changes by 0.05 eV (14 and 10%). Faces of nearly the same energy can have very different barriers, and the search can miss a lower one. Between HfO₂, Hf₀.₅Zr₀.₅O₂ and ZrO₂ on one electrode, beyond the usual shift between those films, 30% of the barriers differed by over 0.25 eV (14% of their mean), and the worst by 2.5 eV, which can reverse the change on switching. So such a difference may come from the face that was found, and not from the film or electrode.", "numerical_checks": "The relaxation took 10 DFT points, and left a largest force of 0.024 eV/Å. A single point with spin ended with no moment over 0.05 µB. A finer k-mesh moves PBEsol's barriers by up to 0.010 eV (0.4% of its gap), and the voltage across the film from -0.849 to -0.836 V (by 2%).", "doubts": ["The electrode is strained by up to 5.3%."], "the_film's_bulk": {"lattice": "stress-free", "atoms_in_its_cell": 12, "that_cell's_r²SCAN+rVV10_edges_A": [5.636, 5.657, 4.96], "angles_deg": [90.0, 90.0, 119.9], "gaps_eV": {"r²SCAN+rVV10": 3.28, "PBEsol": 2.8, "LDA": 2.75, "RPBE": 2.94, "TASK": 3.93, "HSE06": 4.2}, "the_polar_phase's_r²SCAN+rVV10_polarisation_across_the_film_uC_per_cm2": 106.3, "its_PBEsol_optical_permittivity": 5.7}, "the_electrodes": {"crystal": "CsCl-type RhAl", "face": "Rh-ended RhAl(001)", "r²SCAN+rVV10_bulk_a_b_c_A": [2.975, 2.975, 2.975], "principal_strains_to_fit_the_film_percent": [-1.1, -5.3], "atomic_planes": 7, "atoms_in_its_first_plane": {"Rh": 10}}, "on_switching": {"about": "The downward state is the upward one inverted. Each polarity has its own lowest interfaces, so these include any change in their bonding or registry, which a real electrode may not follow. The effective screening length is ε₀ times the barrier's change over the displacement field's, and is negative where that bonding outweighs the imperfect screening.", "either_electrode": {"electron_barrier_with_the_polarisation_pointing_away_less_towards_it_eV": {"r²SCAN+rVV10": 0.94, "PBEsol": 0.85, "LDA": 0.85, "RPBE": 0.87, "TASK": 1.02, "the_methods_agree_in_sign": "yes", "PBEsol_on_a_finer_k-mesh": 0.84}, "r²SCAN+rVV10_effective_screening_length_A": 0.043}}, "polarised_upwards": {"outcome": "It stays polar, with 94% of the bulk's polarisation across its middle.", "between_the_outermost_cation_planes_A": 17.26, "barriers_at_the_bottom_and_top_eV": {"HSE06's edges on r²SCAN+rVV10's line-up": {"for_electrons": [2.2, 1.26], "for_holes": [1.77, 2.7]}, "r²SCAN+rVV10": {"for_electrons": [1.86, 0.92], "for_holes": [1.19, 2.13]}, "PBEsol": {"for_electrons": [1.55, 0.7], "for_holes": [1.01, 1.86]}, "LDA": {"for_electrons": [1.52, 0.66], "for_holes": [1.0, 1.85]}, "RPBE": {"for_electrons": [1.65, 0.79], "for_holes": [1.06, 1.92]}, "TASK": {"for_electrons": [2.31, 1.29], "for_holes": [1.39, 2.41]}, "PBEsol_on_a_finer_k-mesh": {"for_electrons": [1.54, 0.7], "for_holes": [1.02, 1.86]}}, "upward_field_in_the_film_MV_per_cm": {"r²SCAN+rVV10": -5.4, "PBEsol": -4.9, "LDA": -4.9, "RPBE": -5.0, "TASK": -5.9}, "r²SCAN+rVV10_in_the_middle": {"upward_polarisation_of_its_structure_at_no_field_uC_per_cm2": 100.0, "upward_displacement_field_uC_per_cm2": 97.3, "strain_across_the_film_percent": -0.6}, "r²SCAN+rVV10_cation_planes_from_the_bottom": {"height_A": [0.0, 2.47, 4.93, 7.39, 9.86, 12.33, 14.79, 17.26], "cations'_offset_above_their_layer's_anions_A": [0.43, 0.47, 0.47, 0.47, 0.47, 0.47, 0.46, 0.5], "that_offset_in_the_bulk_A": [0.5, 0.5, 0.5, 0.5, 0.5, 0.5, 0.5, 0.5], "states_at_the_Fermi_level_per_eV_and_cation": [0.033, 0.0046, 0.00055, 0.00016, 0.00049, 0.0028, 0.019, 0.053], "cations'_mean_Bader_charge_e": [2.21, 2.22, 2.23, 2.22, 2.23, 2.22, 2.22, 2.14]}, "r²SCAN+rVV10_interfaces": {"bottom": {"outermost_cations_to_the_electrode's_first_plane_A": 2.45, "that_plane's_buckling_A": 0.18, "outermost_non-metals'_heights_beyond_those_cations_A": {"N": [0.24, 0.24, 0.27, 0.46, 0.49, 0.49, 0.5, 0.53, 0.67]}, "contacts_from_the_film_to_the_electrode": [{"pair": "N–Rh", "per_nm2": 12.1, "shortest_and_mean_A": [2.03, 2.16]}, {"pair": "Sc–Rh", "per_nm2": 13.3, "shortest_and_mean_A": [2.69, 3.18]}, {"pair": "Al–Rh", "per_nm2": 13.3, "shortest_and_mean_A": [2.71, 2.96]}], "Bader_charge_of_the_electrode's_nearer_half_e_per_nm2": 1.45, "outermost_non-metals'_mean_Bader_charges_e": {"N": -1.91}, "search": "PET-MAD relaxed 192 structures, and DFT tried 2. In J/m² over the chosen one they had 0.00, 0.30 in r²SCAN+rVV10, roughly, and 0.00, 0.30 on PET-MAD."}, "top": {"outermost_cations_to_the_electrode's_first_plane_A": 2.03, "that_plane's_buckling_A": 0.15, "outermost_non-metals'_heights_beyond_those_cations_A": {"N": [-0.73, -0.61, -0.58, -0.46, -0.46, -0.46, -0.45, -0.37, -0.36]}, "contacts_from_the_film_to_the_electrode": [{"pair": "N–Rh", "per_nm2": 7.2, "shortest_and_mean_A": [2.38, 2.44]}, {"pair": "Al–Rh", "per_nm2": 21.7, "shortest_and_mean_A": [2.47, 2.69]}, {"pair": "Sc–Rh", "per_nm2": 14.5, "shortest_and_mean_A": [2.58, 3.03]}, {"pair": "Sc–Al", "per_nm2": 1.2, "shortest_and_mean_A": [3.45, 3.45]}], "Bader_charge_of_the_electrode's_nearer_half_e_per_nm2": -4.78, "outermost_non-metals'_mean_Bader_charges_e": {"N": -2.14}, "search": "Of 192 structures relaxed on PET-MAD, no other was distinct and low enough to try in DFT."}}, "r²SCAN+rVV10_structure": {"formula": "Sc24N72Al78Rh40", "cell_A": [[5.636, 0.0, 0.0], [-2.818, 14.715, 0.0], [-1.434, -6.538, 30.775]], "only_these_atoms_are_printed": "those from 0.7 Å inside the outermost cations' planes to 3.7 Å outside", "atoms_x_y_z_A": "Rh -1.10 8.15 -2.52; Rh 4.53 2.24 -2.49; Rh 1.69 8.06 -2.48; Rh 1.68 5.35 -2.48; Rh -1.08 11.20 -2.48; Rh 1.72 13.89 -2.47; Rh 4.55 5.21 -2.45; Rh 1.71 2.44 -2.44; Rh -1.07 14.16 -2.39; Rh 1.74 10.93 -2.33; N 1.75 6.80 -0.67; N 1.82 13.15 -0.53; N 1.75 3.22 -0.50; N -1.05 8.15 -0.49; N -1.00 11.70 -0.49; N 4.56 1.96 -0.46; N -0.82 5.05 -0.27; N 2.02 0.09 -0.24; N 2.03 10.01 -0.24; Sc -0.05 9.92 -0.08; Sc 5.60 0.21 -0.04; Sc 2.76 5.01 -0.03; Al 2.80 8.28 -0.01; Al -0.01 6.70 0.00; Al -0.02 3.39 0.04; Al 0.04 13.16 0.04; Al 2.86 11.68 0.04; Al 2.80 1.78 0.05; N 0.04 3.26 16.66; N 2.85 11.74 16.68; N 0.16 6.94 16.80; N 2.85 1.88 16.81; N 2.97 8.05 16.81; N 0.03 13.13 16.81; N 2.65 4.92 16.90; N -0.18 10.08 16.90; Sc -0.87 5.09 17.13; Sc 1.94 9.90 17.13; Al 4.70 1.75 17.18; Al 1.88 13.25 17.19; Sc 1.69 0.15 17.25; Al -0.92 8.42 17.34; Al 1.90 6.58 17.35; Al 1.75 3.29 17.40; Al -1.06 11.71 17.41; Rh 0.21 10.39 19.23; Rh 0.25 13.35 19.23; Rh 3.08 1.67 19.23; Rh 3.04 4.63 19.23; Rh 0.28 7.43 19.26; Rh 3.10 7.59 19.26; Rh -2.52 13.37 19.36; Rh 0.30 1.65 19.36; Rh 0.28 4.54 19.37; Rh 3.09 10.48 19.38; Al 4.50 0.16 20.66; Al 1.69 0.16 20.69; Al 1.66 8.97 20.70; Al 4.48 3.11 20.70; Al -1.15 6.04 20.70; Al 1.65 11.92 20.71; Al -1.13 8.98 20.73; Al 1.69 6.04 20.74; Al 1.69 3.09 20.75; Al -1.13 11.93 20.75"}}, "run_times": ["r²SCAN+rVV10 relaxation of the film's bulk crystal in VASP (12 atoms): 1,844 s on 32 vCPUs (AMD EPYC).", "r²SCAN+rVV10, PBEsol, LDA, RPBE, TASK band edges of the film's bulk crystal in VASP (12 atoms): 82 s on 32 vCPUs (Intel Xeon).", "HSE06 band edges of the film's bulk crystal in VASP (12 atoms): 927 s on 32 vCPUs (AMD EPYC).", "r²SCAN+rVV10 Berry phases and PBEsol optical permittivity of the film's bulk crystal in VASP (12 atoms): 672 s on 32 vCPUs (AMD EPYC).", "r²SCAN+rVV10 relaxation of an electrode's bulk crystal in VASP (2 atoms): 98 s on 16 vCPUs (AMD EPYC).", "search for an interface's structure with the learned potential PET-MAD, 2 runs (142 atoms): 672 to 872 s each on 32 vCPUs (Intel Xeon).", "first relaxation of a capacitor with the learned potential PET-MAD, 3 runs (178 to 214 atoms): 17 to 20 s each on 8 vCPUs (AMD EPYC).", "r²SCAN+rVV10 relaxation of a capacitor in VASP, with steps from PET-MAD, 4 runs (178 to 214 atoms): 2,508 to 7,315 s each on 32 vCPUs (AMD EPYC, Intel Xeon).", "r²SCAN+rVV10 single point of a capacitor in VASP, with Bader charges by critic2 (214 atoms): 2,117 s on 32 vCPUs (AMD EPYC).", "PBEsol, LDA, RPBE single points of a capacitor in VASP (214 atoms): 2,203 s on 32 vCPUs (Intel Xeon).", "PBEsol single point of a capacitor in VASP (214 atoms): 1,749 s on 32 vCPUs (AMD EPYC).", "r²SCAN+rVV10 single point of a capacitor with spin in VASP (214 atoms): 3,898 s on 32 vCPUs (AMD EPYC).", "TASK single point of a capacitor in VASP (214 atoms): 2,832 s on 32 vCPUs (AMD EPYC).", "r²SCAN+rVV10 band edges and Berry phase of a crystal that repeats the film's middle in VASP (12 atoms): 87 s on 32 vCPUs (Intel Xeon)."]}